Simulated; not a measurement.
{"formula": "LuGaF6", "space_group": "Fm-3m", "property": "refractive index and optical absorption", "method": {"name": "r²SCAN by independent particles, moved to HSE06's gap, without excitons, local fields, phonons or spin–orbit coupling", "program": "dft", "known_error": "In our tests on 54 crystals with direct gaps over 1.2 eV, it missed the refractive index measured below the gap by 3% on average, while Abbe numbers were about a quarter too high, and absorption near the edge was often only half the measured."}, "notes": ["r²SCAN puts lutetium's filled 4f level too high, so it may form the valence top here or mix into it, where a real crystal's doesn't.", "The onsets rest on HSE06's gap, which is too narrow in such halides, and leave out excitons, which lower a real edge and so take back part of that error. In our tests on five, that gap lay from 1.5 eV under the measured edge of absorption to 0.3 above it.", "The remaining notes are on the crystal's structure and ground state.", "The gap of a halide in r²SCAN is typically 25 to 35% too narrow, by our tests."], "structure": {"cell": {"a": 8.024}, "sites": [["Lu", "4a", 0, 0, 0], ["Ga", "4b", 0.5, 0.5, 0.5], ["F", "24e", 0.2651, 0, 0]], "relaxed_in": "r²SCAN", "starting_structure": "a calculated one from the Alexandria database"}, "values": {"refractive_index_at_long_wavelengths": 1.39, "electronic_permittivity": 1.93, "refractive_index_at_589_nm": 1.39, "abbe_number": 110, "onset_of_direct_absorption_at_1_per_μm_eV": 8.92, "onset_above_band_gap_eV": 0.04, "onset_of_direct_absorption_at_10_per_μm_eV": 10.24, "direct_absorption_at_589_nm_per_μm": 0, "efficiency_of_an_ideal_solar_cell_0.5_μm_thick_by_direct_absorption_percent": 0.0}, "ground_state": {"method": "r²SCAN", "program": "dft", "energy_above_hull_meV_per_atom": 32, "magnetic_order": "none"}, "notes_on_the_results": {"notes": ["Every transition is moved up by 2.10 eV, which makes the least direct gap 8.88 eV, as in HSE06. That is also its band gap.", "The transition across r²SCAN's least direct gap, at Γ, is allowed: its Kane energy 2|p|²/m is 1.46 eV, as a mean over polarisations. That is summed over the 3 transitions within about 0.03 eV of the lowest.", "Up to 16 eV, the mean ε₂, smoothed by 0.1 eV, has peaks of 0.62 at 10.7 eV, 3.2 at 11.8 eV, 1.9 at 12.9 eV and 1.7 at 14.0 eV.", "Spin–orbit coupling, which is left out, narrows the band gap by 0.09 eV, but hardly changes the least direct one."]}, "run_times": {"this_property": ["HSE06 single point (8 atoms, 4×4×4 k-mesh): 9 s on 16 vCPUs (Intel Xeon).", "r²SCAN single point with independent-particle optics (8 atoms, 5×5×5 k-mesh, 76 bands, k·p interpolation between the k-points): 24 s on 4 vCPUs (Intel Xeon).", "r²SCAN single point with independent-particle optics (8 atoms, 5×5×5 k-mesh, 1 k-point for the optics, 26 empty bands): 9 s on 4 vCPUs (Intel Xeon).", "Together these used 4.6 vCPU-minutes."]}}